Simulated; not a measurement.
{"formula": "ScN", "space_group": "Fm-3m", "property": "point defect", "of": {"defect": "Zn on Sc's site"}, "method": {"name": "r²SCAN supercell at one k-point, searched from several starting structures in PBEsol, corrected for its size, and set against HSE06's band edges, with the energies of the states that are stable or nearly so from a larger supercell of 128 atoms", "program": "VASP 6.6.1, with our DFT code for the band edges and the permittivity, and pydefect 0.10.1 for the correction", "known_error": "Twenty-four acceptors' levels were 0.26 eV from measured ones on average, and mostly too deep; formation energies were 0.5 eV off for Schottky and Frenkel pairs, nearly all in halides, and a like calculation of neutral oxygen vacancies was 0.8 eV off; those tests had no larger supercell, with which 21 acceptors' error fell from 0.22 to 0.16 eV."}, "notes": ["Charges from +1 to −1 were calculated, in a supercell of 54 atoms whose images lie 9.5 Å apart. There, at one mean-value k-point, away from Γ, VASP relaxed eight defect structures with PBEsol, and then, with r²SCAN, the best at each charge that the defect held. A relaxation stops, often at its first step in the second functional, once it is predicted to gain under 4 meV more in the first or 8 meV in the second, and that gain is counted. One that runs out of steps may have up to 50 meV left. The size correction (after Kumagai and Oba) uses a static permittivity of 50.", "N₂ is taken as no richer than at 1000 K and 1 bar, and all else is at 0 K.", "Only the nearest neighbours are listed, so longer bonds may be left out."], "caution": "Some of these results are doubtful; see the notes after them.", "structure": {"cell": {"a": 4.498}, "sites": [["Sc", "4a", 0, 0, 0], ["N", "4b", 0.5, 0.5, 0.5]], "relaxed_in": "r²SCAN", "starting_structure": "a measured one from the Crystallography Open Database"}, "values": {"host_band_gap_eV": 0.92, "stable_charges": [0, -1], "transition_levels": [{"charges": "0/-1", "above_valence_band_eV": 0.0, "below_conduction_band_eV": 0.92, "kind": "shallow acceptor"}], "formation_energy_with_fermi_level_at_valence_band_top_eV": {"0": 2.62, "-1": 2.63}, "formation_energy_with_fermi_level_in_mid_gap_eV": 2.17, "growth_for_these_energies": {"favours_the_defect": "most", "chemical_potentials_from_elements_at_0_K_eV": {"Zn": 0.0, "Sc": -3.33}, "in_equilibrium_with": ["N₂ gas at 1000 K and 1 bar", "elemental Zn"]}}, "ground_state": {"method": "r²SCAN", "program": "our DFT code", "energy_above_hull_meV_per_atom": 0, "magnetic_order": "none"}, "notes_on_the_results": {"notes": ["Aligned by the mean electrostatic potential, HSE06's valence-band top lies 0.38 eV below r²SCAN's, and its conduction-band bottom 0.22 eV above r²SCAN's, whose gap is 0.32 eV with the supercell's settings. Unless it is said below, a deep level stays put while those edges move, so its depth changes by that edge's shift.", "With r²SCAN, VASP also relaxed the states that are stable or nearly so in a larger supercell, of 128 atoms whose images lie 12.7 Å apart, and corrected them likewise. That changed their energies by −0.09 eV at −1. The results include those changes, while the structures and any other state's energy are the first cell's. Counting from the valence-band top, the first cell alone gave (0/−1) shallow, under 0.01 eV from the valence-band top by a hydrogen-like model.", "The level (0/−1) is shallow: no deeper state of its hole was found by a search that began in PBEsol, and a hydrogen-like model with a calculated band mass of 0.53 free-electron masses binds it by under 0.01 eV.", "At a charge of −1, it has 6 N at 2.29 to 2.33 Å, where Sc had 6 N at 2.25 Å.", "With the Fermi level at the valence-band top, the formation energy is 5.41 eV at a charge of +1. By these runs that charge is never stable, and in a larger cell the defect may not keep it.", "The remaining notes are on the crystal's structure and ground state.", "In r²SCAN, a gap as narrow as this crystal's is often half the real one, or less."]}, "run_times": {"this_property": ["Our DFT code, r²SCAN single point (2 atoms, 7×7×7 k-mesh): 4 s on 4 vCPUs (AMD EPYC).", "Our DFT code, HSE06 single point with band energies (2 atoms, 9×9×9 k-mesh, bands at 1 k-point): 7 s on 16 vCPUs (AMD EPYC).", "Our DFT code, r²SCAN single point with band energies (2 atoms, 9×9×9 k-mesh, bands at 4 k-points): 3 s on 4 vCPUs (AMD EPYC).", "Our DFT code, r²SCAN DFPT Γ-point phonons, permittivity and Born charges with their ground state (2 atoms, 10×10×10 k-mesh, 14×14×14 k-mesh for the density and further k-points of its own for the field's response): 13 s on 4 vCPUs (AMD EPYC).", "pydefect, finite-size charge corrections, 9 runs: 2 to 3 s each on 4 vCPUs (AMD EPYC), summing to 20 s.", "Its runs, timed or not, include those on the perfect crystal, and any on an element, but not those behind its hull of competing phases."]}}